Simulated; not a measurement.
{"formula": "Ba2SnO4", "space_group": "I4/mmm", "property": "point defect", "of": {"defect": "F on O's site", "site": ["O", "4e", 0, 0, 0.1552]}, "method": {"name": "HSE06 supercell at one k-point, with the atoms held where r²SCAN left them after a search in PBEsol, and corrected for its size", "program": "VASP 6.6.1, with our DFT code for the band gap and the permittivities, and pydefect 0.10.1 for the correction", "known_error": "Twenty donors' levels were 0.13 eV from measured ones on average, but the eight deeper than 0.1 eV were 0.3 off and the worst 1.2."}, "notes": ["VASP then ran HSE06 on three of the defect's structures and on the perfect cell, with the atoms held. Those are the states that were stable in r²SCAN or might become so, and the hybrid hasn't tested any other charge. The valence-band top is the perfect cell's highest level, moved by r²SCAN's step from its k-point to the true top, and the gap of 4.4 eV is HSE06's by our DFT code. These values leave out spin–orbit coupling, which hardly changes the ground state's gap.", "The remaining notes are on the crystal's structure and ground state.", "The gap in r²SCAN is typically 20 to 30% too narrow, by our tests."], "caution": "Some of these results are doubtful; see the notes after them.", "values": {"host_band_gap_eV": 4.37, "stable_charges": null, "transition_levels": [{"charges": "+1/-1", "above_valence_band_eV": null, "below_conduction_band_eV": null}]}, "structure": {"cell": {"a": 4.159, "c": 13.311}, "sites": [["Ba", "4e", 0, 0, 0.3538], ["Sn", "2a", 0, 0, 0], ["O", "4c", 0, 0.5, 0], ["O", "4e", 0, 0, 0.1552]], "relaxed_in": "r²SCAN", "starting_structure": "a measured one from the Crystallography Open Database"}, "ground_state": {"method": "r²SCAN", "program": "our DFT code", "energy_above_hull_meV_per_atom": 0, "magnetic_order": "none"}, "notes_on_the_results": {"notes": ["Charges from +1 to −1 were calculated, in a supercell of 63 atoms whose images lie 11.1 Å apart. There, at one k-point, VASP relaxed nine defect structures with PBEsol, and then, with r²SCAN, the best at each charge that the defect held. A relaxation stops, often at its first step in the second functional, once it is predicted to gain under 4 meV more in the first or 8 meV in the second, and that gain is counted. One that runs out of steps may have up to 50 meV left. The size correction (after Kumagai and Oba) uses a static permittivity of 12.9 to 19.6 by axis. Of two sites it is on the one that is lowest at a charge of +1, by 0.55 eV in PBEsol. Its other charges were started only there, and on another site its levels may differ.", "As the Fermi level rises through the gap, the defect's charge seems to go from +1 to −1. (+1/−1) isn't settled: at a charge of 0, the study in r²SCAN traps its electron, and the hybrid binds it less than that study does, and by under 0.6 eV if at all, on a structure from that study. Whatever that state's energy, the charges +1 and −1 cross 3.95 eV above the valence-band top and 0.42 eV below the conduction-band bottom, so the donor level is at least that deep. The charge of −1 may not be stable at all, since the state at a charge of 0 may lie lower.", "Counting from the valence-band top, the study from r²SCAN's energies, in the same gap, has (+1/0) at 3.89 eV; (0/−1) unsettled at 4.04 eV. Not all of that study's levels are settled.", "At a charge of +1, it has 1 Sn at 2.25 Å and 5 Ba at 2.68 to 3.02 Å, where O had 1 Sn at 2.07 Å and 5 Ba at 2.64 to 2.94 Å. At a charge of −1, it has 4 Ba at 2.48 to 2.62 Å and 3 O at 2.77 Å, where O had 1 Sn at 2.07 Å and 5 Ba at 2.64 to 2.94 Å, and lies 2.2 Å off the site.", "The study in r²SCAN traps an electron 0.49 eV from the conduction-band bottom, at a charge of 0. Methods can differ by half an eV or more on such a carrier, even on one structure.", "These further numbers aren't settled. A state at a charge of 0 isn't counted, since a carrier is bound less than in the study in r²SCAN. If it is counted, then by HSE06's own states, at +1, 0 and −1, the metastable (+1/0) lies 0.06 eV below the conduction-band bottom.", "At a charge of −1 it has moved so far that it is really an interstitial beside a vacancy. Only the nearest neighbours are listed, so longer bonds may be left out.", "HSE06 often makes so wide a gap too narrow, by a few tenths of an eV or, in the widest, by over 2 eV, so levels may lie further from one edge or both than is given, and one just inside the true gap may be missed."]}, "run_times": {"this_property": ["Our DFT code, r²SCAN single point (7 atoms, 72 k-points): 4 s on 4 vCPUs (Intel Xeon).", "Our DFT code, HSE06 single point with band energies (7 atoms, 75 k-points, bands at 4 k-points): 42 s on 16 vCPUs (Intel Xeon).", "Our DFT code, r²SCAN single point with band energies (7 atoms, 147 k-points, bands at 4 k-points): 4 s on 4 vCPUs (Intel Xeon).", "Our DFT code, r²SCAN DFPT Γ-point phonons, permittivity and Born charges with their ground state (7 atoms, 72 k-points, 72-point k-mesh for the field's response in a reduced basis): 4.4 min on 4 vCPUs (Intel Xeon).", "pydefect, finite-size charge corrections, 13 runs: 2 to 3 s each on 4 vCPUs, summing to 27 s.", "Its runs, timed or not, include those on the perfect crystal, and the semilocal search for the defect's structures."]}}